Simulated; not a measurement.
{"formula": "MnTiS3", "space_group": "R-3", "property": "Bader charges", "method": {"name": "r²SCAN, with Bader's analysis of the density", "program": "our DFT code", "known_error": "In our tests on over 100 crystals, our DFT code's and VASP's mean charges of an element differed by 0.01 e in the median, and by about 0.3 e at most, in perchlorates, where our DFT code's match a calculation with all the electrons."}, "notes": ["A Bader charge is not an oxidation state: in a salt it's usually smaller, and in an alloy it also counts how the atoms share the space.", "Our own script averages the atoms' charges, and gives any maximum of the density on a bond between two like atoms of a non-metal or metalloid to those atoms.", "The remaining notes are on the crystal's structure and ground state.", "r²SCAN can choose the wrong magnetic order, or give one to a crystal that really has none."], "caution": "The crystal's structure or ground state is in some doubt; see the notes after the results.", "values": {"mean_charges_e": {"Mn": 1.31, "Ti": 1.86, "S": -1.06}, "mean_basin_volumes_Å3": {"Mn": 10.9, "Ti": 9.0, "S": 24.2}}, "structure": {"cell": {"a": 6.135, "c": 17.016}, "sites": [["Mn", "6c", 0, 0, 0.153], ["Ti", "6c", 0, 0, 0.3417], ["S", "18f", -0.0126, 0.3104, 0.7482]], "relaxed_in": "r²SCAN", "starting_structure": "a calculated one from the Alexandria database"}, "ground_state": {"method": "r²SCAN", "program": "our DFT code", "energy_above_hull_meV_per_atom": 37, "magnetic_order": "antiferromagnetic"}, "notes_on_the_results": {"notes": ["The remaining notes are on the crystal's structure and ground state.", "Without a U, the gap in r²SCAN of a compound with moments on an open d shell can be several times too narrow."]}, "run_times": {"this_property": ["Our DFT code, r²SCAN single point with Bader charges (10 atoms, 6×6×6 k-mesh, spin-polarised): 59 s on 4 vCPUs (AMD EPYC)."]}}